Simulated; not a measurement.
{"title": "SiH₃CH₃(g) → SiH₂CH₃* + H*, at the two atoms of one dimer (bare Si and bare Ge) on Si(001)-2×1", "sort": "dissociative adsorption", "process": "epitaxy on Si from the vapour, or its doping, pretreatment or contamination", "equation": "SiH₃CH₃(g) → SiH₂CH₃* + H*", "surface": "Si(001)-2×1: rows of dimers, eight to a cell. It is clean. The site is the two atoms of one dimer (Si and Ge), which are bare. In the equation, * marks a group on the surface.", "molecules": ["methylsilane"], "series": [{"series": "dissociative adsorption, as the site's atoms change (reaction: SiH₃CH₃(g) → SiH₂CH₃* + H*; crystal: Si; face: (001)-2×1; cover of the other sites: none; site: the two atoms of one dimer)", "what_changes": "the site's atoms", "here": "at the two atoms of one dimer (bare Si and bare Ge)"}, {"series": "dissociative adsorption, as the reaction changes (crystal: Si; face: (001)-2×1; cover of the other sites: none; at the two atoms of one dimer (bare Si and bare Ge))", "what_changes": "the reaction", "here": "SiH₃CH₃(g) → SiH₂CH₃* + H*"}, {"series": "dissociative adsorption, as the crystal changes (reaction: SiH₃CH₃(g) → SiH₂CH₃* + H*; face: (001)-2×1; cover of the other sites: none; strain: that of growth on Si; at the two atoms of one dimer (bare Si and bare Ge))", "what_changes": "the crystal", "here": "Si"}, {"series": "dissociative adsorption, as the cover of the other sites changes (reaction: SiH₃CH₃(g) → SiH₂CH₃* + H*; crystal: Si; face: (001)-2×1; at the two atoms of one dimer (bare Si and bare Ge))", "what_changes": "the cover of the other sites", "here": "none"}, {"series": "dissociative adsorption, as the site changes (reaction: SiH₃CH₃(g) → SiH₂CH₃* + H*; crystal: Si; face: (001)-2×1; cover of the other sites: none; site's atoms: Si and Ge)", "what_changes": "the site", "here": "at the two atoms of one dimer (bare Si and bare Ge)"}], "method": {"slab": "The slab has 7 atomic layers, and was built at the bulk's r²SCAN+rVV10 lattice constants. Its lowest two layers are held, as is the underside's ending of H. The top's reconstruction and cover were chosen, and weren't tested against others. For this record DFT relaxed all but the 64 held atoms of the slab's 144 (GeSi₁₁₁H₃₂), in a periodic cell of 15.37 by 15.37 Å at 90° (2.36 nm²) that is 25 Å high.", "dft": "Plane-wave PAW DFT in our DFT code, with a cutoff of 510 eV (around which the plane waves fade out), the single k-point (0.25, 0.25), Gaussian smearing of 0.02 eV and a dipole correction. Each gas is one molecule in a box, at the same cutoff. Structures were converged on r²SCAN+rVV10's own forces, to 0.03 eV/Å unless a doubt says otherwise, by our optimiser, in which a learned potential only chooses the next point. Each energy is then a single point with a search for lower electronic states, magnetic ones included. The values in HSE06-D3(BJ), rev-vdW-DF2 and RPBE are such single points on r²SCAN+rVV10's structures, and not those methods' own minima or saddles. RPBE has no dispersion term, so can put a state that dispersion binds, as it does a large adsorbed molecule, far too high. The values on a finer k-mesh are single points on the same structures. VASP 6.6.1 repeated r²SCAN+rVV10's single points, with its own PAW datasets and a cutoff of 600 eV.", "search": "Paths were searched with the potential PET-MAD (PET-MAD-S 1.6, learned from r²SCAN without spin), with D3(BJ) added. From 2 choices of reacting atoms it relaxed 212 poses with the bonds half made, tried to climb from 31 of them to saddles, and drove the bonds from 52 other starts, and found 15 paths, repeats included. The choices were of these sorts: SiH₂CH₃ goes to the Si atom and H to the Ge atom; SiH₂CH₃ goes to the Ge atom and H to the Si atom. Some of those tries were on this slab with its other bare atoms of group IV capped by H, since the potential can let them catch the fragments. A saddle from there was only a first guess on the bare slab. One of the lowest paths was then tried in DFT. Each saddle has a negative curvature in DFT, and was followed down on both sides. A lower path, or another reaction altogether, may exist. Any barrier between the gas and the path's start wasn't searched for in DFT.", "zero_point_terms": "They are harmonic, from the vibrations of 14 atoms at and around the reacting bonds, with all the others held. Each is for r²SCAN+rVV10's own states, and needn't suit a method whose value is between others.", "warnings": "The optimiser's points go through the program's interface for dynamics, which can warn of a trajectory's energy whenever the search jumps to an unrelated structure. A real change of electronic state at a given structure shows against its single point, and is then listed as a doubt."}, "known_errors": ["This sort of step missed our check against measurements. Against 3 measured activation energies of hydrides' and HCl's sticking on Si(001) and Ge(001), with zero-point terms added and the lowest of our mechanisms for each, r²SCAN+rVV10 was off by 0.33 eV on average (98% of their mean size), and too low in each. On the same structures the error was 0.26 eV (77%) in HSE06-D3(BJ), 0.21 eV (62%) in rev-vdW-DF2, 0.19 eV (57%) in RPBE. An apparent activation energy of sticking is only a rough measure of the saddle's energy from the gas.", "In 94 random steps of this kind, a second search with two to four times the tries found a path more than 0.1 eV lower, or one with no barrier, in 6, where barriers averaged 1.0 eV. Six slower ones hadn't ended, and neither search can find a mechanism that wasn't among its routes.", "On our structures, mostly of non-metals, VASP's single points repeated 133 of r²SCAN+rVV10's barriers to 0.008 eV on average (1% of their mean size), and 159 reaction energies to 0.012 eV (1%). A finer k-mesh moved such values by under 0.01 eV on average (under 1%), and by 0.17 eV at most.", "Energies are electronic ones, extrapolated to no smearing, with no zero-point, thermal or entropy terms and no spin–orbit coupling. They hold for this slab and coverage, and the slab's size wasn't varied for this case."], "reacting_bonds": {"site_and_mechanism": "SiH₂CH₃ goes to the Ge atom and H to the Si atom", "bonds_to_form": ["Si145–Ge12", "H150–Si11"], "bonds_to_break": ["Si145–H150"]}, "outcome": "One saddle was found on the path.", "values": [{"quantity": "barrier", "definition": "The energy of the saddle less that of the adsorbed complex. The path itself starts 0.05 eV above the latter, and no barrier between those two was calculated.", "eV": {"r²SCAN+rVV10": 0.42, "HSE06-D3(BJ)": 0.5, "rev-vdW-DF2": 0.51, "RPBE": 0.36, "r²SCAN+rVV10 on a finer k-mesh": 0.42, "r²SCAN+rVV10 in VASP": 0.43}, "agreement": "The slab's 3 methods with dispersion span 0.09 eV, or 21% of r²SCAN+rVV10's value.", "zero_point_term_to_add_eV": {"r²SCAN+rVV10": -0.02}}, {"quantity": "saddle's energy from the gas", "definition": "The energy of the saddle less that of the reactants apart. It's negative where the saddle lies below the gas's level.", "eV": {"r²SCAN+rVV10": -0.24, "HSE06-D3(BJ)": -0.28, "rev-vdW-DF2": -0.08, "RPBE": 0.4, "r²SCAN+rVV10 on a finer k-mesh": -0.24, "r²SCAN+rVV10 in VASP": -0.25}, "agreement": "The slab's 3 methods with dispersion agree on the sign, and span 0.20 eV, or 83% of r²SCAN+rVV10's value. RPBE, without dispersion, has the opposite sign to r²SCAN+rVV10.", "zero_point_term_to_add_eV": {"r²SCAN+rVV10": 0.01}}, {"quantity": "reverse barrier", "definition": "The energy of the saddle less that of the path's end.", "eV": {"r²SCAN+rVV10": 1.81, "HSE06-D3(BJ)": 1.84, "rev-vdW-DF2": 1.68, "RPBE": 1.68, "r²SCAN+rVV10 on a finer k-mesh": 1.81, "r²SCAN+rVV10 in VASP": 1.82}, "agreement": "The slab's 3 methods with dispersion span 0.16 eV, or 9% of r²SCAN+rVV10's value.", "zero_point_term_to_add_eV": {"r²SCAN+rVV10": -0.04}}, {"quantity": "largest rise", "definition": "Each method's own largest rise from one state to a later one, between the reactants and the products, among the states that it calculated. In r²SCAN+rVV10 it's from the adsorbed complex to the saddle.", "eV": {"r²SCAN+rVV10": 0.42, "HSE06-D3(BJ)": 0.5, "rev-vdW-DF2": 0.51, "RPBE": 0.4, "r²SCAN+rVV10 on a finer k-mesh": 0.42, "r²SCAN+rVV10 in VASP": 0.43}, "agreement": "The slab's 3 methods with dispersion span 0.09 eV, or 21% of r²SCAN+rVV10's value.", "zero_point_term_to_add_eV": {"r²SCAN+rVV10": -0.02}}, {"quantity": "adsorption energy", "definition": "The energy of the adsorbed complex less that of the reactants apart. It's negative where the gas binds, before it reacts. Only places near the reacting sites were searched.", "eV": {"r²SCAN+rVV10": -0.66, "HSE06-D3(BJ)": -0.77, "rev-vdW-DF2": -0.59, "RPBE": 0.04, "r²SCAN+rVV10 on a finer k-mesh": -0.66, "r²SCAN+rVV10 in VASP": -0.67}, "agreement": "The slab's 3 methods with dispersion agree on the sign, and span 0.18 eV, or 27% of r²SCAN+rVV10's value. RPBE, without dispersion, has the opposite sign to r²SCAN+rVV10.", "zero_point_term_to_add_eV": {"r²SCAN+rVV10": 0.03}}, {"quantity": "reaction energy", "definition": "The energy of the path's end less that of the reactants apart. It's negative where the step releases energy. The product is the minimum in which this path ends, and may not be the lowest.", "eV": {"r²SCAN+rVV10": -2.05, "HSE06-D3(BJ)": -2.12, "rev-vdW-DF2": -1.76, "RPBE": -1.28, "r²SCAN+rVV10 on a finer k-mesh": -2.05, "r²SCAN+rVV10 in VASP": -2.07}, "agreement": "The slab's 3 methods with dispersion agree on the sign, and span 0.36 eV, or 18% of r²SCAN+rVV10's value. RPBE, without dispersion, has the same sign as r²SCAN+rVV10.", "zero_point_term_to_add_eV": {"r²SCAN+rVV10": 0.04}}], "rate_constants": {"about": "log₁₀ of rates in s⁻¹ over one saddle at one site, by harmonic transition-state theory. Each takes its method's energies, and r²SCAN+rVV10's quantum vibrations of the atoms that the zero-point terms cover, with those under 50 cm⁻¹ raised to that. The spread is that of the methods with dispersion. It isn't the whole error, since tunnelling, other paths, anharmonic motion and the other atoms' entropy are left out. None is given where a barrier is too low for the theory, or from a molecule that the method binds by under 3kT. They haven't been checked against measurements, and aren't rates of growth or etching.", "tables": [{"of": "From the gas over the saddle. It's for a free site and an ideal gas at 1 Torr, and holds while adsorbed molecules mostly desorb again. None is given where they would mostly fill the site.", "rates": [{"celsius": 400, "log10_per_second": {"r²SCAN+rVV10": 3.2, "HSE06-D3(BJ)": 3.4, "rev-vdW-DF2": 2.0, "RPBE": -1.6}, "spread_in_decades": 1.4}, {"celsius": 600, "log10_per_second": {"r²SCAN+rVV10": 2.9, "HSE06-D3(BJ)": 3.1, "rev-vdW-DF2": 2.0, "RPBE": -0.8}, "spread_in_decades": 1.1}, {"celsius": 800, "log10_per_second": {"r²SCAN+rVV10": 2.8, "HSE06-D3(BJ)": 3.0, "rev-vdW-DF2": 2.1, "RPBE": -0.2}, "spread_in_decades": 0.9}, {"celsius": 1000, "log10_per_second": {"r²SCAN+rVV10": 2.8, "HSE06-D3(BJ)": 2.9, "rev-vdW-DF2": 2.1, "RPBE": 0.2}, "spread_in_decades": 0.8}]}, {"of": "From the adsorbed complex over the saddle. The molecule can desorb instead, so this doesn't rank gases by how readily they react.", "rates": [{"celsius": 400, "log10_per_second": {"r²SCAN+rVV10": 9.4, "HSE06-D3(BJ)": 8.8, "rev-vdW-DF2": 8.7, "RPBE": null}, "spread_in_decades": 0.7}, {"celsius": 600, "log10_per_second": {"r²SCAN+rVV10": 10.1, "HSE06-D3(BJ)": 9.6, "rev-vdW-DF2": 9.6, "RPBE": null}, "spread_in_decades": 0.5}, {"celsius": 800, "log10_per_second": {"r²SCAN+rVV10": 10.5, "HSE06-D3(BJ)": 10.2, "rev-vdW-DF2": 10.1, "RPBE": null}, "spread_in_decades": 0.4}, {"celsius": 1000, "log10_per_second": {"r²SCAN+rVV10": 10.8, "HSE06-D3(BJ)": 10.5, "rev-vdW-DF2": 10.5, "RPBE": null}, "spread_in_decades": 0.3}]}, {"of": "Backwards from the path's end over the saddle.", "rates": [{"celsius": 400, "log10_per_second": {"r²SCAN+rVV10": -0.5, "HSE06-D3(BJ)": -0.8, "rev-vdW-DF2": 0.5, "RPBE": 0.5}, "spread_in_decades": 1.3}, {"celsius": 600, "log10_per_second": {"r²SCAN+rVV10": 2.6, "HSE06-D3(BJ)": 2.4, "rev-vdW-DF2": 3.3, "RPBE": 3.3}, "spread_in_decades": 0.9}, {"celsius": 800, "log10_per_second": {"r²SCAN+rVV10": 4.5, "HSE06-D3(BJ)": 4.3, "rev-vdW-DF2": 5.1, "RPBE": 5.1}, "spread_in_decades": 0.8}, {"celsius": 1000, "log10_per_second": {"r²SCAN+rVV10": 5.8, "HSE06-D3(BJ)": 5.7, "rev-vdW-DF2": 6.3, "RPBE": 6.3}, "spread_in_decades": 0.6}]}]}, "notes": ["HSE06-D3(BJ)'s values are less sure, since the program warned of the surface before the step, the saddle, the path's end and the adsorbed complex (dispersion reference change)."], "states": {"about": "All of these are r²SCAN+rVV10's, unless a key names another method. An atom's number is its place in the cell, and a bonded neighbour is any atom within about 1.3 times the sum of the covalent radii, which at a saddle can be a mere contact. Energies count from the surface before the step, with any arriving gas far away. An imaginary wavenumber is from DFT's curvature along a direction that the optimiser's model gave, so its size is a lower limit. Stiff vibrations are the harmonic ones above 1300 cm⁻¹, of the atoms around the reacting bonds alone. Bader's charges are left out where their basins were doubtful, and on a slab with covalent bonds between like atoms, where their signs can mislead. Löwdin's are on another scale, and are too positive by the electrons that their orbitals miss, as their mean shows. A slab's gap and edges are those of the whole thin slab at its k-points, surface states and underside included, so they aren't the material's own. Those points omit Γ, so they can overstate even the slab's gap, and serve only to compare states. Where a molecule has no bound empty level, its LUMO is a state of its box. The dipole is the whole cell's, and is positive where its positive end is on top.", "in_order": [{"state": "the surface before the step", "is": "a minimum", "bonded_neighbours_Å": {"Si11": "Si23 2.33, Si27 2.33, Ge12 2.45", "Ge12": "Si11 2.45, Si24 2.47, Si28 2.47"}, "loewdin_charges_e": {"Si11": 0.27, "Ge12": -0.16, "mean of all atoms": 0.04}, "gap_eV": {"r²SCAN+rVV10": 0.59, "HSE06-D3(BJ)": 0.97}, "band_edges_from_the_vacuum_eV": {"r²SCAN+rVV10": {"highest_filled": -5.33, "lowest_empty": -4.74}, "HSE06-D3(BJ)": {"highest_filled": -5.49, "lowest_empty": -4.53}}, "dipole_e_Å": -0.3}, {"state": "the arriving gas", "is": "a molecule of SiCH₆", "lengths_Å": {"Si145–H150": 1.48}, "stiff_vibrations_per_cm": [1457, 1458, 2216, 2217, 2221, 3039, 3117, 3118], "bonded_neighbours_Å": {"Si145": "H152 1.48, H151 1.48, H150 1.48, C146 1.87", "H150": "Si145 1.48"}, "loewdin_charges_e": {"Si145": 0.74, "H150": -0.1, "mean of all atoms": 0.04}, "homo_lumo_gap_eV": {"r²SCAN+rVV10": 8.06, "HSE06-D3(BJ)": 8.33}}, {"state": "the adsorbed complex", "is": "a minimum off the path, the lowest that was found with the gas whole, which may lie at another site", "energy_eV": -0.66, "lengths_Å": {"Si145–H150": 1.48, "H151–Si11": 1.74, "Si145–Si11": 3.08}, "stiff_vibrations_per_cm": [1429, 1431, 1842, 2241, 2264, 3028, 3108, 3120], "bonded_neighbours_Å": {"Si11": "H151 1.74, Si27 2.35, Si23 2.35, Ge12 2.49", "Si145": "H152 1.48, H150 1.48, H151 1.57, C146 1.85", "H150": "Si145 1.48", "H151": "Si145 1.57, Si11 1.74"}, "loewdin_charges_e": {"Si11": 0.25, "Si145": 0.86, "H150": -0.05, "H151": -0.1, "mean of all atoms": 0.04}, "gap_eV": {"r²SCAN+rVV10": 0.62, "HSE06-D3(BJ)": 1.0}, "dipole_e_Å": 0.13, "other_bonds_since_the_reactants": "Si11–H151 formed"}, {"state": "the path's start", "is": "a minimum", "energy_eV": -0.62, "lengths_Å": {"Si145–Ge12": 3.8, "H150–Si11": 1.73, "Si145–H150": 1.57}}, {"state": "the saddle", "is": "a saddle", "energy_eV": -0.24, "lengths_Å": {"Si145–Ge12": 2.77, "H150–Si11": 1.57, "Si145–H150": 1.83}, "angles_deg": {"H150–Si145–Ge12": 82, "Si145–H150–Si11": 114}, "imaginary_wavenumber_per_cm": 205, "stiff_vibrations_per_cm": [1437, 1450, 1838, 2152, 2194, 3018, 3097, 3129], "bonded_neighbours_Å": {"Si11": "H150 1.57, Si27 2.35, Si23 2.36, Si145 2.85, Ge12 2.48", "Ge12": "Si28 2.43, Si24 2.44, Si11 2.48, Si145 2.77", "Si145": "H152 1.48, H151 1.49, H150 1.83, C146 1.86, Ge12 2.77, Si11 2.85", "H150": "Si11 1.57, Si145 1.83"}, "loewdin_charges_e": {"Si11": 0.19, "Ge12": -0.23, "Si145": 0.82, "H150": -0.05, "mean of all atoms": 0.04}, "gap_eV": {"r²SCAN+rVV10": 0.64, "HSE06-D3(BJ)": 1.02}, "dipole_e_Å": 0.07}, {"state": "the path's end", "is": "a minimum", "energy_eV": -2.05, "lengths_Å": {"Si145–Ge12": 2.38, "H150–Si11": 1.49, "Si145–H150": 4.16}, "stiff_vibrations_per_cm": [1447, 1451, 2159, 2177, 2206, 3017, 3099, 3109], "bonded_neighbours_Å": {"Si11": "H150 1.49, Si23 2.36, Si27 2.36, Ge12 2.45", "Ge12": "Si145 2.38, Si28 2.40, Si24 2.41, Si11 2.45", "Si145": "H151 1.49, H152 1.49, C146 1.87, Ge12 2.38", "H150": "Si11 1.49"}, "loewdin_charges_e": {"Si11": 0.19, "Ge12": -0.09, "Si145": 0.65, "H150": -0.04, "mean of all atoms": 0.04}, "gap_eV": {"r²SCAN+rVV10": 0.64, "HSE06-D3(BJ)": 1.02}, "dipole_e_Å": -0.09}]}, "structures": {"about": "Positions in Å of the reacting groups and the atoms that hold them, with the vacuum along +z. The slab is periodic in its plane, so two bonded atoms may be printed a cell apart. The minima and saddles are r²SCAN+rVV10's.", "the path's start": "Si11 8.56 7.68 14.72; Ge12 10.95 7.69 15.41; Si23 7.80 5.67 13.77; Si24 11.42 5.87 13.81; Si27 7.80 9.70 13.78; Si28 11.42 9.51 13.81; Si145 7.92 7.88 17.69; C146 8.73 6.38 18.41; H147 8.79 6.48 19.49; H148 8.17 5.48 18.17; H149 9.75 6.27 18.02; H150 7.63 7.61 16.18; H151 6.53 8.09 18.16; H152 8.70 9.12 17.75", "the saddle": "Si11 8.47 7.69 14.77; Ge12 10.90 7.69 15.24; Si23 7.81 5.66 13.78; Si24 11.42 5.81 13.78; Si27 7.81 9.71 13.77; Si28 11.42 9.55 13.78; Si145 9.30 8.00 17.48; C146 9.90 6.40 18.23; H147 9.61 6.38 19.29; H148 9.43 5.55 17.73; H149 10.98 6.30 18.14; H150 7.97 7.69 16.26; H151 8.02 8.36 18.16; H152 10.12 9.23 17.62", "the path's end": "Si11 8.33 7.68 14.99; Ge12 10.77 7.68 15.07; Si23 7.81 5.71 13.80; Si24 11.42 5.79 13.73; Si27 7.81 9.66 13.80; Si28 11.42 9.58 13.75; Si145 11.90 7.55 17.16; C146 11.89 5.79 17.78; H147 12.35 5.72 18.76; H148 10.87 5.40 17.86; H149 12.44 5.14 17.10; H150 7.81 7.68 16.39; H151 11.25 8.48 18.13; H152 13.29 8.02 16.93"}, "run_times": ["relaxations with the learned potential PET-MAD and D3(BJ) (144 atoms): 45 s on 8 vCPUs (Intel Xeon).", "r²SCAN+rVV10 relaxation in our DFT code, with the learned potential PET-MAD choosing the steps, 5 runs (144 to 152 atoms): 54 to 216 s each on 16 vCPUs (AMD EPYC).", "r²SCAN+rVV10 single point in our DFT code, with a search for lower electronic states, 8 runs (144 to 152 atoms): 119 to 148 s each on 16 vCPUs (AMD EPYC).", "search for the step's paths with the learned potential PET-MAD and D3(BJ), 2 runs (152 to 166 atoms): 6,147 to 8,301 s each on 16 vCPUs (AMD EPYC).", "r²SCAN+rVV10 relaxation of a molecule in our DFT code, with the learned potential PET-MAD choosing the steps (8 atoms): 19 s on 8 vCPUs (AMD EPYC).", "r²SCAN+rVV10 single point of a molecule in our DFT code, with a search for lower electronic states, 2 runs (8 atoms): 17 to 18 s each on 8 vCPUs (AMD EPYC).", "r²SCAN+rVV10 search for saddles and their ends in our DFT code, with the learned potential PET-MAD choosing the steps (152 atoms): 621 s on 16 vCPUs (AMD EPYC).", "rev-vdW-DF2 single point of a molecule in our DFT code, with a search for lower electronic states (8 atoms): 14 s on 8 vCPUs (AMD EPYC).", "RPBE single point of a molecule in our DFT code, with a search for lower electronic states (8 atoms): 9 s on 8 vCPUs (AMD EPYC).", "HSE06-D3(BJ) single point of a molecule in our DFT code, with a search for lower electronic states (8 atoms): 14 s on 8 vCPUs (AMD EPYC).", "rev-vdW-DF2 single point in our DFT code, with a search for lower electronic states (144 atoms): 67 s on 16 vCPUs (AMD EPYC).", "RPBE single point in our DFT code, with a search for lower electronic states (144 atoms): 48 s on 16 vCPUs (AMD EPYC).", "HSE06-D3(BJ) single point in our DFT code, with a search for lower electronic states (144 atoms): 21 s on one H200.", "r²SCAN+rVV10 single point in our DFT code, with a search for lower electronic states (144 atoms): 347 s on 32 vCPUs (Intel Xeon).", "rev-vdW-DF2 single points on 3 structures in our DFT code, with a search for lower electronic states (152 atoms): 196 s on 16 vCPUs (AMD EPYC).", "RPBE single points on 3 structures in our DFT code, with a search for lower electronic states (152 atoms): 146 s on 16 vCPUs (AMD EPYC).", "HSE06-D3(BJ) single points on 3 structures in our DFT code, with a search for lower electronic states (152 atoms): 60 s on one H200.", "r²SCAN+rVV10 single points on 3 structures in our DFT code, with a search for lower electronic states (152 atoms): 680 s on 32 vCPUs (AMD EPYC).", "r²SCAN+rVV10 force constants by finite differences in our DFT code, 4 runs (144 to 152 atoms): 310 to 1,123 s each on 16 vCPUs (AMD EPYC).", "r²SCAN+rVV10 force constants by finite differences in our DFT code (8 atoms): 98 s on 8 vCPUs (AMD EPYC)."]}